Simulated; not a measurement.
{"formula": "Y2TeO6", "space_group": "P2_12_12_1", "property": "Raman spectrum", "method": {"name": "harmonic modes at Γ, from force constants, Born charges and Raman tensors by perturbation theory in r²SCAN, with Placzek's formula for a powder's areas at 532 nm and 300 K, off resonance", "program": "The DFT code, with our own scripts for the modes, their symmetries and their areas", "known_error": "In our tests on 40 insulators, half of 110 measured Raman lines were met within 1.4%, and nine in ten within 7%; the line of largest area was the one that is measured strongest in 8 of 10 crystals (whose spectra we took from memory), and no efficiency was set against a measured one."}, "notes": ["Strongest means of largest area. Widths aren't calculated, and a narrow line may stand taller.", "Only a few kinds of bond are examined in naming a mode's motion, so it may also stretch others.", "The values leave out spin–orbit coupling.", "The remaining notes are on the crystal's structure and ground state.", "The gap in r²SCAN is typically 20 to 30% too narrow, by our tests."], "caution": "The crystal's structure or ground state is in some doubt; see the notes after the results.", "structure": {"cell": {"a": 5.264, "b": 9.074, "c": 9.944}, "sites": [["Y", "4a", 0.02, 0.1037, 0.4619], ["Y", "4a", 0.0381, 0.2173, 0.8649], ["Te", "4a", 0.0386, 0.4949, 0.352], ["O", "4a", 0.0858, 0.8452, 0.0289], ["O", "4a", 0.1676, 0.9482, 0.2985], ["O", "4a", 0.1824, 0.6402, 0.8214], ["O", "4a", 0.1874, 0.6402, 0.2386], ["O", "4a", 0.2321, 0.1139, 0.0701], ["O", "4a", 0.2428, 0.5853, 0.4944]], "relaxed_in": "r²SCAN", "starting_structure": "a measured one from the Crystallography Open Database"}, "values": {"lines_allowed_by_symmetry": 105, "strongest_line_cm-1": 736, "strongest_line_percent_of_area": 41, "strongest_line_efficiency_1e-9_per_cm_per_sr": 220, "total_efficiency_1e-9_per_cm_per_sr": 540, "lines": [{"frequency_cm-1": 86, "symmetry": "A", "area_percent_of_strongest": 2, "kinetic_energy_and_motion": "Y 38%, Te 36%, O 27%; shifts TeO₆ groups"}, {"frequency_cm-1": 89, "symmetry": "B1", "area_percent_of_strongest": "<1", "kinetic_energy_and_motion": "Y 51%, Te 33%, O 16%"}, {"frequency_cm-1": 98, "symmetry": "A", "area_percent_of_strongest": 2, "kinetic_energy_and_motion": "Y 49%, Te 31%, O 20%"}, {"frequency_cm-1": 99, "symmetry": "B2", "area_percent_of_strongest": "<1", "kinetic_energy_and_motion": "Te 38%, O 32%, Y 29%; shifts TeO₆ groups"}, {"frequency_cm-1": 103, "symmetry": "B1", "area_percent_of_strongest": "<1", "kinetic_energy_and_motion": "Te 48%, Y 28%, O 25%; shifts TeO₆ groups"}, {"frequency_cm-1": 114, "symmetry": "A", "area_percent_of_strongest": 1, "kinetic_energy_and_motion": "Y 45%, Te 34%, O 21%"}, {"frequency_cm-1": 124, "symmetry": "B3", "area_percent_of_strongest": "<1", "kinetic_energy_and_motion": "Y 52%, O 46%"}, {"frequency_cm-1": 126, "symmetry": "B2", "area_percent_of_strongest": "<1", "kinetic_energy_and_motion": "Y 85%"}, {"frequency_cm-1": 129, "symmetry": "A", "area_percent_of_strongest": 3, "kinetic_energy_and_motion": "Y 51%, O 35%"}, {"frequency_cm-1": 134, "symmetry": "B1", "area_percent_of_strongest": "<1", "kinetic_energy_and_motion": "Y 63%, O 26%"}, {"frequency_cm-1": 145, "symmetry": "B2", "area_percent_of_strongest": "<1", "kinetic_energy_and_motion": "Y 53%, Te 36%"}, {"frequency_cm-1": 146, "symmetry": "A", "area_percent_of_strongest": 3, "kinetic_energy_and_motion": "Y 91%"}, {"frequency_cm-1": 148, "symmetry": "B3", "area_percent_of_strongest": "<1", "kinetic_energy_and_motion": "Y 72%"}, {"frequency_cm-1": 151, "symmetry": "B3", "area_percent_of_strongest": "<1", "kinetic_energy_and_motion": "Y 54%, Te 34%"}, {"frequency_cm-1": 159, "symmetry": "B3", "area_percent_of_strongest": "<1", "kinetic_energy_and_motion": "Y 65%, O 18%, Te 17%"}, {"frequency_cm-1": 163, "symmetry": "B1", "area_percent_of_strongest": "<1", "kinetic_energy_and_motion": "O 60%, Y 37%"}, {"frequency_cm-1": 166, "symmetry": "B1", "area_percent_of_strongest": 1, "kinetic_energy_and_motion": "Y 64%, O 35%"}, {"frequency_cm-1": 166, "symmetry": "A", "area_percent_of_strongest": "<1", "kinetic_energy_and_motion": "O 53%, Y 36%"}, {"frequency_cm-1": 169, "symmetry": "B3", "area_percent_of_strongest": "<1", "kinetic_energy_and_motion": "O 37%, Te 33%, Y 29%"}, {"frequency_cm-1": 173, "symmetry": "B2", "area_percent_of_strongest": "<1", "kinetic_energy_and_motion": "O 53%, Y 40%"}, {"frequency_cm-1": 179, "symmetry": "A", "area_percent_of_strongest": 2, "kinetic_energy_and_motion": "Y 80%"}, {"frequency_cm-1": 180, "symmetry": "B1", "area_percent_of_strongest": "<1", "kinetic_energy_and_motion": "O 43%, Y 37%, Te 20%"}, {"frequency_cm-1": 188, "symmetry": "B2", "area_percent_of_strongest": "<1", "kinetic_energy_and_motion": "Y 43%, O 42%"}, {"frequency_cm-1": 190, "symmetry": "B3", "area_percent_of_strongest": "<1", "kinetic_energy_and_motion": "Y 53%, O 42%"}, {"frequency_cm-1": 192, "symmetry": "B2", "area_percent_of_strongest": 1, "kinetic_energy_and_motion": "Y 63%, O 32%"}, {"frequency_cm-1": 201, "symmetry": "A", "area_percent_of_strongest": 3, "kinetic_energy_and_motion": "O 55%, Y 42%"}, {"frequency_cm-1": 202, "symmetry": "B3", "area_percent_of_strongest": "<1", "kinetic_energy_and_motion": "Y 51%, O 26%, Te 23%"}, {"frequency_cm-1": 210, "symmetry": "B3", "area_percent_of_strongest": "<1", "kinetic_energy_and_motion": "Y 61%, O 26%"}, {"frequency_cm-1": 211, "symmetry": "B1", "area_percent_of_strongest": "<1", "kinetic_energy_and_motion": "Y 62%, O 35%"}, {"frequency_cm-1": 216, "symmetry": "B2", "area_percent_of_strongest": "<1", "kinetic_energy_and_motion": "Y 50%, O 32%, Te 18%"}, {"frequency_cm-1": 218, "symmetry": "A", "area_percent_of_strongest": "<1", "kinetic_energy_and_motion": "O 56%, Y 39%"}, {"frequency_cm-1": 222, "symmetry": "B1", "area_percent_of_strongest": 1, "kinetic_energy_and_motion": "Y 60%, O 37%"}, {"frequency_cm-1": 223, "symmetry": "A", "area_percent_of_strongest": 4, "kinetic_energy_and_motion": "O 59%, Y 30%"}, {"frequency_cm-1": 223, "symmetry": "B2", "area_percent_of_strongest": 1, "kinetic_energy_and_motion": "Y 51%, O 44%"}, {"frequency_cm-1": 233, "symmetry": "B2", "area_percent_of_strongest": 1, "kinetic_energy_and_motion": "Y 67%, O 28%"}, {"frequency_cm-1": 239, "symmetry": "B1", "area_percent_of_strongest": "<1", "kinetic_energy_and_motion": "Y 69%, O 19%"}, {"frequency_cm-1": 250, "symmetry": "B3", "area_percent_of_strongest": "<1", "kinetic_energy_and_motion": "O 80%, Y 18%"}, {"frequency_cm-1": 254, "symmetry": "B3", "area_percent_of_strongest": "<1", "kinetic_energy_and_motion": "Y 58%, O 22%, Te 19%"}, {"frequency_cm-1": 259, "symmetry": "A", "area_percent_of_strongest": "<1", "kinetic_energy_and_motion": "Y 44%, O 38%, Te 18%"}, {"frequency_cm-1": 268, "symmetry": "B1", "area_percent_of_strongest": "<1", "kinetic_energy_and_motion": "O 80%, Y 16%; stretches Y–O"}, {"frequency_cm-1": 273, "symmetry": "B2", "area_percent_of_strongest": "<1", "kinetic_energy_and_motion": "O 59%, Y 27%"}, {"frequency_cm-1": 276, "symmetry": "B2", "area_percent_of_strongest": "<1", "kinetic_energy_and_motion": "O 59%, Te 22%, Y 19%"}, {"frequency_cm-1": 277, "symmetry": "B3", "area_percent_of_strongest": "<1", "kinetic_energy_and_motion": "O 79%"}, {"frequency_cm-1": 279, "symmetry": "A", "area_percent_of_strongest": "<1", "kinetic_energy_and_motion": "O 47%, Y 28%, Te 25%"}, {"frequency_cm-1": 292, "symmetry": "B1", "area_percent_of_strongest": 1, "kinetic_energy_and_motion": "O 61%, Y 24%"}, {"frequency_cm-1": 305, "symmetry": "B1", "area_percent_of_strongest": "<1", "kinetic_energy_and_motion": "O 85%; bends TeO₆ groups"}, {"frequency_cm-1": 305, "symmetry": "B3", "area_percent_of_strongest": "<1", "kinetic_energy_and_motion": "O 79%"}, {"frequency_cm-1": 312, "symmetry": "A", "area_percent_of_strongest": 1, "kinetic_energy_and_motion": "O 88%; bends TeO₆ groups"}, {"frequency_cm-1": 317, "symmetry": "B2", "area_percent_of_strongest": 2, "kinetic_energy_and_motion": "O 84%; bends TeO₆ groups"}, {"frequency_cm-1": 328, "symmetry": "B2", "area_percent_of_strongest": 1, "kinetic_energy_and_motion": "O 82%, Te 17%; bends TeO₆ groups"}, {"frequency_cm-1": 330, "symmetry": "B3", "area_percent_of_strongest": 2, "kinetic_energy_and_motion": "O 92%; bends TeO₆ groups"}, {"frequency_cm-1": 334, "symmetry": "A", "area_percent_of_strongest": 1, "kinetic_energy_and_motion": "O 81%; bends TeO₆ groups"}, {"frequency_cm-1": 337, "symmetry": "B1", "area_percent_of_strongest": 1, "kinetic_energy_and_motion": "O 74%; bends TeO₆ groups"}, {"frequency_cm-1": 340, "symmetry": "B2", "area_percent_of_strongest": 2, "kinetic_energy_and_motion": "O 97%; bends TeO₆ groups"}, {"frequency_cm-1": 341, "symmetry": "A", "area_percent_of_strongest": 1, "kinetic_energy_and_motion": "O 98%; bends TeO₆ groups"}, {"frequency_cm-1": 346, "symmetry": "B3", "area_percent_of_strongest": "<1", "kinetic_energy_and_motion": "O 81%, Te 16%; bends TeO₆ groups"}, {"frequency_cm-1": 350, "symmetry": "B1", "area_percent_of_strongest": 2, "kinetic_energy_and_motion": "O 82%; bends TeO₆ groups"}, {"frequency_cm-1": 363, "symmetry": "B2", "area_percent_of_strongest": 3, "kinetic_energy_and_motion": "O 89%; bends TeO₆ groups"}, {"frequency_cm-1": 368, "symmetry": "A", "area_percent_of_strongest": 3, "kinetic_energy_and_motion": "O 91%; bends TeO₆ groups"}, {"frequency_cm-1": 384, "symmetry": "B3", "area_percent_of_strongest": "<1", "kinetic_energy_and_motion": "O 91%; bends TeO₆ groups"}, {"frequency_cm-1": 390, "symmetry": "B1", "area_percent_of_strongest": "<1", "kinetic_energy_and_motion": "O 83%; bends TeO₆ groups"}, {"frequency_cm-1": 410, "symmetry": "B1", "area_percent_of_strongest": "<1", "kinetic_energy_and_motion": "O 73%, Te 25%; bends TeO₆ groups"}, {"frequency_cm-1": 421, "symmetry": "A", "area_percent_of_strongest": "<1", "kinetic_energy_and_motion": "O 75%, Te 23%; bends TeO₆ groups"}, {"frequency_cm-1": 424, "symmetry": "B2", "area_percent_of_strongest": 1, "kinetic_energy_and_motion": "O 87%; bends TeO₆ groups"}, {"frequency_cm-1": 427, "symmetry": "A", "area_percent_of_strongest": 2, "kinetic_energy_and_motion": "O 86%; bends TeO₆ groups"}, {"frequency_cm-1": 432, "symmetry": "B3", "area_percent_of_strongest": 4, "kinetic_energy_and_motion": "O 94%; bends TeO₆ groups"}, {"frequency_cm-1": 457, "symmetry": "B3", "area_percent_of_strongest": 1, "kinetic_energy_and_motion": "O 90%; bends TeO₆ groups"}, {"frequency_cm-1": 462, "symmetry": "B2", "area_percent_of_strongest": 1, "kinetic_energy_and_motion": "O 87%; bends TeO₆ groups"}, {"frequency_cm-1": 463, "symmetry": "B1", "area_percent_of_strongest": "<1", "kinetic_energy_and_motion": "O 92%; bends TeO₆ groups"}, {"frequency_cm-1": 476, "symmetry": "B1", "area_percent_of_strongest": "<1", "kinetic_energy_and_motion": "O 86%; bends TeO₆ groups"}, {"frequency_cm-1": 490, "symmetry": "B2", "area_percent_of_strongest": "<1", "kinetic_energy_and_motion": "O 92%; bends TeO₆ groups"}, {"frequency_cm-1": 494, "symmetry": "A", "area_percent_of_strongest": 5, "kinetic_energy_and_motion": "O 89%; bends TeO₆ groups"}, {"frequency_cm-1": 506, "symmetry": "A", "area_percent_of_strongest": 11, "kinetic_energy_and_motion": "O 96%; bends TeO₆ groups"}, {"frequency_cm-1": 507, "symmetry": "B3", "area_percent_of_strongest": "<1", "kinetic_energy_and_motion": "O 95%; bends TeO₆ groups"}, {"frequency_cm-1": 515, "symmetry": "B2", "area_percent_of_strongest": "<1", "kinetic_energy_and_motion": "O 92%; bends TeO₆ groups"}, {"frequency_cm-1": 518, "symmetry": "B1", "area_percent_of_strongest": "<1", "kinetic_energy_and_motion": "O 96%; bends TeO₆ groups"}, {"frequency_cm-1": 530, "symmetry": "A", "area_percent_of_strongest": 2, "kinetic_energy_and_motion": "O 94%; stretches Te–O antisymmetrically"}, {"frequency_cm-1": 543, "symmetry": "B3", "area_percent_of_strongest": "<1", "kinetic_energy_and_motion": "O 95%; stretches Y–O"}, {"frequency_cm-1": 554, "symmetry": "B3", "area_percent_of_strongest": 1, "kinetic_energy_and_motion": "O 97%; stretches Y–O"}, {"frequency_cm-1": 564, "symmetry": "B1", "area_percent_of_strongest": 2, "kinetic_energy_and_motion": "O 96%; bends TeO₆ groups"}, {"frequency_cm-1": 568, "symmetry": "A", "area_percent_of_strongest": 6, "kinetic_energy_and_motion": "O 99%; bends TeO₆ groups"}, {"frequency_cm-1": 574, "symmetry": "B3", "area_percent_of_strongest": 2, "kinetic_energy_and_motion": "O 93%; bends TeO₆ groups"}, {"frequency_cm-1": 578, "symmetry": "B2", "area_percent_of_strongest": "<1", "kinetic_energy_and_motion": "O 97%; bends TeO₆ groups"}, {"frequency_cm-1": 592, "symmetry": "B1", "area_percent_of_strongest": 2, "kinetic_energy_and_motion": "O 98%; stretches Te–O antisymmetrically"}, {"frequency_cm-1": 600, "symmetry": "B3", "area_percent_of_strongest": 1, "kinetic_energy_and_motion": "O 100%; stretches Te–O antisymmetrically"}, {"frequency_cm-1": 603, "symmetry": "B2", "area_percent_of_strongest": 1, "kinetic_energy_and_motion": "O 96%; stretches Te–O antisymmetrically"}, {"frequency_cm-1": 620, "symmetry": "B1", "area_percent_of_strongest": 3, "kinetic_energy_and_motion": "O 99%; stretches Te–O antisymmetrically"}, {"frequency_cm-1": 622, "symmetry": "B2", "area_percent_of_strongest": "<1", "kinetic_energy_and_motion": "O 98%; stretches Te–O antisymmetrically"}, {"frequency_cm-1": 622, "symmetry": "A", "area_percent_of_strongest": 3, "kinetic_energy_and_motion": "O 98%; stretches Te–O antisymmetrically"}, {"frequency_cm-1": 641, "symmetry": "B2", "area_percent_of_strongest": 2, "kinetic_energy_and_motion": "O 95%; stretches Te–O antisymmetrically"}, {"frequency_cm-1": 644, "symmetry": "B3", "area_percent_of_strongest": "<1", "kinetic_energy_and_motion": "O 95%; stretches Te–O antisymmetrically"}, {"frequency_cm-1": 647, "symmetry": "A", "area_percent_of_strongest": "<1", "kinetic_energy_and_motion": "O 92%; stretches Te–O antisymmetrically"}, {"frequency_cm-1": 649, "symmetry": "B1", "area_percent_of_strongest": "<1", "kinetic_energy_and_motion": "O 95%; stretches Te–O antisymmetrically"}, {"frequency_cm-1": 657, "symmetry": "B2", "area_percent_of_strongest": "<1", "kinetic_energy_and_motion": "O 92%; stretches Te–O antisymmetrically"}, {"frequency_cm-1": 658, "symmetry": "A", "area_percent_of_strongest": 6, "kinetic_energy_and_motion": "O 94%; stretches Te–O antisymmetrically"}, {"frequency_cm-1": 675, "symmetry": "B1", "area_percent_of_strongest": "<1", "kinetic_energy_and_motion": "O 89%; stretches Te–O antisymmetrically"}, {"frequency_cm-1": 689, "symmetry": "A", "area_percent_of_strongest": 16, "kinetic_energy_and_motion": "O 94%; stretches Te–O antisymmetrically"}, {"frequency_cm-1": 691, "symmetry": "B2", "area_percent_of_strongest": 1, "kinetic_energy_and_motion": "O 90%; stretches Te–O antisymmetrically"}, {"frequency_cm-1": 695, "symmetry": "B1", "area_percent_of_strongest": "<1", "kinetic_energy_and_motion": "O 95%; stretches Te–O antisymmetrically"}, {"frequency_cm-1": 715, "symmetry": "B3", "area_percent_of_strongest": "<1", "kinetic_energy_and_motion": "O 96%; stretches Te–O"}, {"frequency_cm-1": 721, "symmetry": "B3", "area_percent_of_strongest": "<1", "kinetic_energy_and_motion": "O 85%; stretches Te–O antisymmetrically"}, {"frequency_cm-1": 732, "symmetry": "B1", "area_percent_of_strongest": "<1", "kinetic_energy_and_motion": "O 98%; stretches Te–O symmetrically"}, {"frequency_cm-1": 736, "symmetry": "A", "area_percent_of_strongest": 100, "kinetic_energy_and_motion": "O 99%; stretches Te–O"}, {"frequency_cm-1": 742, "symmetry": "B2", "area_percent_of_strongest": "<1", "kinetic_energy_and_motion": "O 97%; stretches Te–O"}, {"frequency_cm-1": 759, "symmetry": "B3", "area_percent_of_strongest": "<1", "kinetic_energy_and_motion": "O 90%; stretches Te–O"}], "optical_modes_by_where_symmetry_allows_them": {"Raman": "27A", "Raman and infrared": "26B1 + 26B2 + 26B3"}, "mean_electronic_permittivity": 3.73}, "ground_state": {"method": "r²SCAN", "program": "dft", "energy_above_hull_meV_per_atom": 0, "magnetic_order": "none"}, "notes_on_the_results": {"notes": ["In the vibration at 736 cm⁻¹, with the largest move of an atom taken as 0.1 Å, the first-order changes of length include +0.03 to +0.10 Å for Te–O (1.90 to 1.96 Å long, and changing most at 1.90) and −0.09 to +0.01 Å for Y–O (2.23 to 2.60 Å long, and changing most at 2.26).", "For the three strongest lines, the sites with at least 15% of the kinetic energy are: O2 (48%) and O5 (18%) in the A line at 736 cm⁻¹; O1 (59%) and O2 (17%) in the A line at 689 cm⁻¹; O1 (52%) in the A line at 506 cm⁻¹. An element's sites are numbered in the structure's order.", "Polar modes are given at their transverse frequencies, with only the Raman area that is scattered within about 15 cm⁻¹ of those. Their longitudinal and oblique waves scatter at other frequencies, up to 767 cm⁻¹, and are left out of the lines, the total and the shares.", "A separate calculation of its harmonic spectrum, by frozen waves, found no imaginary mode at its own wavevectors.", "The remaining notes are on the crystal's structure and ground state.", "Learned potentials relaxed some other structures of this formula and put them higher, and DFT didn't calculate them, so one may still be lower."]}, "run_times": {"this_property": ["r²SCAN DFPT Γ-point phonons, permittivity and Born charges with their ground state (36 atoms, 24 k-points, further k-points of its own for the field's response): 4.6 min on 16 vCPUs (AMD EPYC).", "r²SCAN DFPT Raman tensors and χ⁽²⁾ with their ground state (36 atoms, 12 k-points, 24-point k-mesh for the density and further k-points of its own for the field's response): 3.5 min on 16 vCPUs (AMD EPYC).", "Together these used 2.2 vCPU-hours."]}}